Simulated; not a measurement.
{"material": "amorphous SiO₂/largely crystalline HfO₂ with an oxide layer of 75% Dy and 25% Zr", "family": "dipole layers between amorphous silica and largely crystalline hafnia", "design": {"dopant": "Dy", "codopant": "Zr", "share": 25}, "added_cations_1e14_per_cm2": {"Dy": 5.44, "Zr": 1.81}, "method": "Learned potentials made this structure. NEP89 quenched the two films, and PET-MAD relaxed them, and then, with every mass set to 25 u, melted the middle of the stack at 5000 K, held it at 3200 K for 4.5 ps, cooled it to 1400 K in 9 ps and then to 100 K, and relaxed it. r²SCAN in our DFT code at 500 eV (PAW, Γ point, dipole correction) then relaxed it for up to 12 steps, towards 0.12 eV/Å. Atoms tagged 0 stayed where the potentials put them, and those tagged 2 moved as one body. The undoped stacks' and crystalline oxides' values were calculated beforehand in our DFT code, with the same PAW files. A threshold shift is the vacuum step of a blank, which is the same stack with a layer of HfO₂, less this stack's. The learned potential is poor for open 4f shells, so it melted Y in place of Dy, and only the DFT relaxation tells the two apart. There Dy is trivalent, with its 4f electrons held in the core, so their levels are left out of the gap.", "check_against_measurements": "This method missed its check: for six elements, differences between mean shifts were 0.32 V off, where 0.25 was allowed and predicting no change gives 0.44. That supports a large change's direction, and not its size. The other quantities are unchecked. Measured with Dy alone, in other stacks: about −0.25 V from a 1 nm cap, of which an unknown share reached the interface (Van Elshocht et al., Journal of Vacuum Science and Technology B 27, 209, 2009). No measured shift was compared for Zr.", "limits": "There is no silicon channel, gate metal or fixed charge, and the layer was put at the interface by hand. The potentials have no explicit long-range electrostatics. PET-MAD's energies favour large dipoles more than r²SCAN's do, so it probably exaggerates differences between layers. The slab's free faces can set its gap. The melt's height is fixed by an assumed volume for each oxide, which the added thickness mostly repeats.", "note": "This is one small glass. Its step scatters from glass to glass by 0.6 to 1.2 V, depending on the layer, so only the mean of many is a prediction. A state's shares are as our DFT code divides it among the atoms, and another division would give other shares.", "caution": "Some of these results are doubtful; see the notes after them.", "zero_of_the_shifts": "The blank only adds HfO₂ to HfO₂, which should shift nothing, yet its vacuum step lies 0.26 ± 0.05 V from that of the stack with no layer, for an unknown cause. So the zero of these shifts is unsure by about that much, and those from the blank were mostly more negative than the measured ones.", "threshold_shift_of_all_cells_V": {"mean": -0.361, "standard_error": 0.074, "cells": 127, "mean_from_the_stack_with_no_layer": -0.1}, "r2SCAN": {"vacuum_step_hafnia_less_silica_eV": -1.438, "slab_gap_eV": 4.126, "highest_filled_state_shares": {"O": 0.95, "Si": 0.01, "Hf": 0.04, "Dy": 0.0, "Zr": 0.0}, "lowest_empty_state_shares": {"O": 0.41, "Si": 0.01, "Hf": 0.09, "Dy": 0.1, "Zr": 0.39}, "threshold_shift_V": 0.664, "largest_force_left_eV_per_angstrom": 0.114, "dopants": {"Dy": {"effective_coordination_number": 5.7, "oxygen_bond_angstrom": 2.28, "share_of_its_oxygens_on_Si": 0.23, "share_of_its_oxygens_on_Hf": 0.73}, "Zr": {"effective_coordination_number": 6.23, "oxygen_bond_angstrom": 2.143, "share_of_its_oxygens_on_Si": 0.64, "share_of_its_oxygens_on_Hf": 0.27}}, "Si_O_Si_bridges": 42, "oxygens_on_one_Si": 12, "O_O_bonds": 0}, "structure_from_the_learned_potentials": {"cell_angstrom": [10.5, 10.5, 29.0], "elements": "O O O O O O Si O O O O Si O Si O O O O O O Si Si O O O Si O O Si Si O O Si O O O Si Si O O O Si O Si O Si O O O O O Si Si Si O O Si Si O Si O Si O Si O O O Si O O O Si O O O Hf O O O Hf Hf Hf O O O Hf Hf O O O O O O O O O O O Hf O O Hf O Hf O Hf O O Hf Hf O O Hf O O Hf Hf Hf O O O O O Hf Hf Hf O O O O O O Hf O O O Hf Hf O O Hf Hf O O O O O O O O Dy O Zr Dy O Dy Dy O O O O O Dy Dy Zr", "tags": "100011010110110101000100011010111101001101001011100110001101101100100010121122221211212212122221111112212112212121122112222121111212211211122212111111111111111111111", "positions_angstrom": [[1.199, 2.275, 12.286], [0.661, 9.747, 8.24], [6.392, 0.08, 5.975], [7.056, 6.276, 7.865], [0.034, 10.342, 10.808], [6.617, 4.676, 9.948], [3.548, 4.322, 8.487], [9.321, 8.578, 12.562], [1.014, 5.761, 5.617], [10.08, 8.025, 9.94], [6.385, 6.118, 14.522], [2.032, 4.522, 5.916], [2.074, 8.833, 10.285], [6.325, 9.43, 10.019], [0.21, 8.219, 6.122], [8.568, 2.054, 9.547], [8.786, 9.761, 6.965], [3.527, 5.469, 9.613], [6.623, 9.384, 8.389], [3.448, 2.837, 9.134], [7.683, 5.137, 8.796], [3.35, 9.83, 10.414], [4.848, 4.446, 7.517], [6.923, 8.059, 6.04], [3.56, 4.6, 5.264], [10.248, 6.471, 9.574], [2.44, 4.137, 17.654], [0.083, 6.417, 8.028], [0.606, 9.248, 9.771], [8.781, 2.547, 7.989], [7.038, 8.427, 11.096], [3.085, 7.017, 11.731], [3.74, 0.892, 13.237], [3.356, 0.035, 11.886], [0.452, 0.403, 5.862], [2.562, 4.552, 11.869], [10.4, 6.648, 6.418], [6.131, 1.59, 6.542], [8.522, 0.75, 12.021], [4.748, 4.052, 15.018], [1.228, 3.154, 5.467], [2.394, 3.246, 12.73], [7.602, 1.926, 7.102], [0.953, 1.858, 6.428], [0.992, 5.86, 10.379], [5.069, 4.354, 5.911], [8.852, 5.741, 9.778], [4.748, 9.091, 10.189], [7.888, 5.516, 12.255], [2.431, 1.623, 7.037], [10.278, 2.245, 7.482], [9.663, 10.129, 12.145], [7.702, 1.582, 10.872], [3.51, 1.493, 8.23], [5.62, 2.829, 5.59], [5.017, 1.381, 7.696], [5.099, 5.258, 14.03], [6.798, 4.485, 11.594], [8.871, 6.285, 5.932], [2.533, 5.776, 10.843], [3.81, 2.456, 12.747], [7.275, 6.494, 6.273], [1.848, 3.637, 14.298], [2.586, 7.042, 13.277], [2.263, 4.556, 7.528], [8.531, 4.134, 7.857], [6.569, 0.519, 10.398], [10.399, 9.663, 6.794], [6.222, 5.468, 5.518], [3.064, 0.186, 9.039], [2.347, 8.453, 14.064], [7.186, 9.444, 6.854], [2.622, 1.02, 14.464], [4.058, 10.144, 23.724], [4.093, 6.498, 20.077], [5.936, 7.619, 19.566], [9.294, 2.497, 21.722], [7.554, 7.704, 23.678], [7.56, 10.146, 23.726], [5.805, 3.745, 23.306], [5.79, 2.629, 19.471], [7.556, 1.086, 22.201], [7.433, 0.813, 16.175], [0.335, 1.688, 16.154], [4.055, 2.451, 23.673], [7.7, 0.025, 18.271], [4.06, 6.331, 22.2], [9.307, 10.467, 21.912], [6.924, 8.929, 17.099], [4.054, 4.894, 23.732], [7.534, 3.655, 19.213], [2.3, 2.491, 21.721], [0.56, 4.89, 23.736], [9.302, 7.745, 21.721], [5.809, 10.468, 21.909], [9.545, 4.617, 16.351], [0.669, 9.467, 16.101], [0.886, 6.797, 15.818], [2.172, 2.776, 19.518], [5.706, 6.437, 17.91], [0.383, 3.902, 19.355], [5.809, 8.996, 23.298], [5.803, 2.494, 21.718], [4.132, 5.129, 18.352], [7.555, 4.895, 23.736], [9.217, 2.735, 19.677], [2.449, 1.455, 17.873], [0.55, 2.448, 23.677], [9.304, 3.745, 23.311], [3.942, 0.076, 18.445], [5.808, 5.215, 21.916], [9.216, 1.546, 18.038], [7.557, 6.334, 22.206], [5.791, 0.9, 18.304], [7.578, 6.561, 20.148], [2.311, 8.993, 23.299], [0.561, 6.328, 22.204], [6.066, 10.048, 15.474], [2.063, 9.411, 18.387], [2.316, 7.74, 21.714], [7.549, 2.452, 23.679], [4.064, 7.701, 23.672], [9.308, 5.218, 21.924], [0.547, 0.324, 17.688], [4.057, 1.082, 22.199], [9.135, 7.866, 19.564], [0.591, 6.997, 19.867], [2.682, 6.745, 17.946], [0.638, 1.351, 19.945], [0.565, 7.699, 23.67], [3.927, 1.335, 20.062], [2.308, 5.213, 21.914], [9.308, 8.997, 23.304], [7.373, 9.043, 19.655], [1.005, 6.578, 13.248], [0.558, 10.14, 23.729], [2.5, 7.833, 19.625], [0.622, 1.674, 14.129], [3.967, 3.869, 19.907], [2.305, 10.465, 21.91], [0.556, 1.08, 22.203], [2.306, 3.744, 23.306], [9.625, 9.602, 18.557], [5.81, 7.743, 21.714], [0.003, 10.357, 13.541], [9.086, 6.866, 17.888], [4.316, 8.963, 19.551], [3.739, 6.252, 14.122], [5.101, 0.448, 13.96], [5.438, 4.83, 12.457], [0.462, 5.625, 17.721], [7.158, 2.889, 11.664], [7.585, 7.471, 12.866], [7.444, 6.94, 16.335], [9.544, 2.936, 14.159], [3.292, 2.878, 15.992], [10.277, 5.05, 14.341], [6.847, 8.661, 14.336], [9.012, 7.001, 14.542], [5.096, 3.461, 17.704], [4.284, 9.78, 16.548], [7.611, 1.251, 20.082], [2.567, 8.299, 16.305], [8.732, 2.624, 16.122], [0.154, 8.255, 14.432]]}, "structure_after_r2SCAN": {"cell_angstrom": [10.5, 10.5, 29.0], "elements": "O O O O O O Si O O O O Si O Si O O O O O O Si Si O O O Si O O Si Si O O Si O O O Si Si O O O Si O Si O Si O O O O O Si Si Si O O Si Si O Si O Si O Si O O O Si O O O Si O O O Hf O O O Hf Hf Hf O O O Hf Hf O O O O O O O O O O O Hf O O Hf O Hf O Hf O O Hf Hf O O Hf O O Hf Hf Hf O O O O O Hf Hf Hf O O O O O O Hf O O O Hf Hf O O Hf Hf O O O O O O O O Dy O Zr Dy O Dy Dy O O O O O Dy Dy Zr", "tags": "100011010110110101000100011010111101001101001011100110001101101100100010121122221211212212122221111112212112212121122112222121111212211211122212111111111111111111111", "positions_angstrom": [[1.416, 2.194, 12.038], [0.661, 9.747, 8.24], [6.392, 0.08, 5.975], [7.056, 6.276, 7.865], [-0.151, 10.384, 10.698], [6.581, 4.644, 9.879], [3.548, 4.322, 8.487], [9.234, 8.584, 12.467], [1.014, 5.761, 5.617], [10.082, 8.005, 9.947], [6.318, 6.225, 14.281], [2.032, 4.522, 5.916], [1.993, 8.928, 10.374], [6.255, 9.398, 9.983], [0.21, 8.219, 6.122], [8.497, 2.049, 9.543], [8.786, 9.761, 6.965], [3.573, 5.521, 9.538], [6.623, 9.384, 8.389], [3.448, 2.837, 9.134], [7.683, 5.137, 8.796], [3.35, 9.815, 10.381], [4.848, 4.446, 7.517], [6.923, 8.059, 6.04], [3.56, 4.6, 5.264], [10.245, 6.458, 9.565], [2.485, 4.104, 17.399], [0.083, 6.417, 8.028], [0.548, 9.275, 9.767], [8.781, 2.547, 7.989], [6.966, 8.399, 11.058], [3.13, 7.061, 11.566], [3.898, 0.907, 13.133], [3.511, 0.018, 11.831], [0.452, 0.403, 5.862], [2.646, 4.575, 11.765], [10.4, 6.648, 6.418], [6.131, 1.59, 6.542], [8.378, 0.742, 11.996], [4.664, 4.224, 14.871], [1.228, 3.154, 5.467], [2.533, 3.222, 12.549], [7.602, 1.926, 7.102], [0.953, 1.858, 6.428], [1.01, 5.817, 10.311], [5.069, 4.354, 5.911], [8.846, 5.735, 9.788], [4.689, 8.998, 10.08], [7.829, 5.431, 12.177], [2.431, 1.623, 7.037], [10.278, 2.245, 7.482], [9.53, 10.136, 12.06], [7.578, 1.568, 10.827], [3.51, 1.493, 8.23], [5.62, 2.829, 5.59], [5.017, 1.381, 7.696], [5.008, 5.386, 13.852], [6.704, 4.457, 11.515], [8.871, 6.285, 5.932], [2.558, 5.794, 10.743], [3.971, 2.472, 12.637], [7.275, 6.494, 6.273], [1.917, 3.598, 14.083], [2.542, 7.144, 13.064], [2.263, 4.556, 7.528], [8.531, 4.134, 7.857], [6.447, 0.494, 10.37], [10.399, 9.663, 6.794], [6.222, 5.468, 5.518], [3.064, 0.186, 9.039], [2.257, 8.562, 13.797], [7.186, 9.444, 6.854], [2.741, 1.01, 14.31], [4.15, 10.124, 23.356], [4.207, 6.488, 19.704], [6.061, 7.682, 19.14], [9.386, 2.478, 21.355], [7.646, 7.684, 23.311], [7.652, 10.127, 23.359], [5.897, 3.725, 22.939], [5.849, 2.609, 19.117], [7.649, 1.067, 21.834], [7.658, 0.624, 15.991], [0.43, 1.637, 15.872], [4.148, 2.431, 23.306], [7.808, 0.007, 18.09], [4.152, 6.312, 21.833], [9.399, 10.448, 21.545], [6.796, 8.817, 17.129], [4.146, 4.875, 23.364], [7.59, 3.654, 18.847], [2.392, 2.471, 21.354], [0.652, 4.871, 23.369], [9.394, 7.725, 21.353], [5.901, 10.448, 21.542], [9.691, 4.488, 16.124], [0.669, 9.399, 15.871], [0.94, 6.726, 15.524], [2.267, 2.773, 19.193], [5.795, 6.358, 17.555], [0.468, 3.896, 19.087], [5.902, 8.976, 22.931], [5.895, 2.475, 21.351], [4.215, 5.121, 18.015], [7.647, 4.876, 23.368], [9.285, 2.784, 19.332], [2.535, 1.433, 17.562], [0.642, 2.429, 23.309], [9.396, 3.726, 22.943], [4.006, 0.046, 18.131], [5.901, 5.196, 21.549], [9.328, 1.54, 17.764], [7.649, 6.315, 21.839], [5.859, 0.864, 17.932], [7.649, 6.554, 19.76], [2.403, 8.973, 22.932], [0.653, 6.309, 21.836], [6.146, 10.013, 15.382], [2.135, 9.384, 18.086], [2.408, 7.72, 21.347], [7.642, 2.433, 23.312], [4.156, 7.682, 23.304], [9.4, 5.199, 21.557], [0.62, 0.312, 17.435], [4.149, 1.062, 21.831], [9.234, 7.83, 19.233], [0.685, 6.951, 19.524], [2.768, 6.71, 17.6], [0.75, 1.315, 19.589], [0.658, 7.68, 23.303], [4.026, 1.333, 19.716], [2.401, 5.193, 21.546], [9.4, 8.978, 22.937], [7.534, 9.062, 19.503], [0.991, 6.624, 12.986], [0.65, 10.12, 23.362], [2.609, 7.8, 19.281], [0.736, 1.637, 13.861], [4.083, 3.87, 19.586], [2.397, 10.445, 21.543], [0.648, 1.061, 21.836], [2.398, 3.725, 22.939], [9.703, 9.575, 18.26], [5.902, 7.724, 21.347], [-0.047, 10.366, 13.392], [9.181, 6.867, 17.532], [4.39, 8.953, 19.245], [3.696, 6.435, 13.984], [5.262, 0.49, 13.872], [5.331, 4.908, 12.299], [0.553, 5.598, 17.442], [6.996, 2.856, 11.625], [7.548, 7.38, 12.765], [7.472, 6.946, 16.094], [9.677, 2.895, 13.854], [3.34, 2.837, 15.771], [10.385, 5.017, 14.128], [6.997, 8.611, 14.36], [9.025, 6.874, 14.324], [5.108, 3.376, 17.368], [4.302, 9.706, 16.271], [7.669, 1.278, 19.739], [2.596, 8.271, 15.997], [8.856, 2.524, 15.805], [0.108, 8.238, 14.232]]}, "notes_on_the_results": {"known_limit": "Where our DFT code holds a lanthanide's 4f shell in the core, it uses pslibrary's PAW files with an added f projector. That projector was set by agreement with VASP, so a repeat in VASP isn't wholly independent. "}, "run_times": ["melt and quench of 2 cells with the learned potential PET-MAD, 64 runs (165 atoms): 3,005 to 5,240 s each on 4 vCPUs (AMD EPYC).", "r²SCAN relaxation in our DFT code, 128 runs (165 atoms): 149 to 958 s each on 16 vCPUs (AMD EPYC, Intel Xeon).", "HSE06 single point in our DFT code, 4 runs (165 atoms): 611 to 1,019 s each on 16 vCPUs (AMD EPYC, Intel Xeon)."]}